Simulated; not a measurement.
{"title": "Diffusion of Ta through Al₃Sc, by Al vacancies", "series": ["Guests in Al₃Sc, on the Al site", "Ta in intermetallic compounds, on a host atom's site"], "method": "Plane-wave PAW DFT in our DFT code, in a neutral periodic cell of the ideal crystal, of fixed size, at 0 K, with no zero-point energy or spin–orbit coupling. The learned potential PET-OMat-S 1.0 proposed starting structures, and gives none of the values. r²SCAN relaxed them with quicker settings: a 2×2×2 k-mesh, a smearing of 0.2 eV, coarser grids, larger cores for a host's late metals, and plane waves that fade out around 390 eV. r²SCAN's energies are single points at those structures, on a 6×6×6 mesh (interpolated from a coarser one) with that cutoff at 390 eV and a search for lower electronic and magnetic states, and are extrapolated from a smearing of 0.1 eV to none. PBEsol, RPBE and optB86b-vdW gave single points on the coarse mesh, with spin only where r²SCAN has moments and with those structures stretched to each one's own lattice, and take r²SCAN's correction for the mesh. Tantalum has 13 valence electrons.", "search": "The potential found 11 forms and tried 59 paths between them. r²SCAN then made 12 relaxations, screened the saddles that could matter by single points, and made 4 climbing-image elastic bands, from bent starts. No saddle's vibrations were calculated. The search allows one vacancy, within 5.3 Å of the guest, and at most one host atom on a wrong site, so it leaves out clusters of vacancies. This is diffusion through the perfect lattice, while in a real film grain boundaries are often much faster.", "definitions": "The migration barrier is the highest saddle of the lowest path found on which the guest can travel without end, over the defect's lowest form. The pair has to travel as a whole, so the vacancy must also get round the guest, or leave it and come back. A binding energy is positive where the two attract. The activation energies are the highest saddle over the lone guest on its site, with and without the cost of making the vacancy, and hold at low temperature while few guests are paired. But where a vacancy costs less than the binding energy, most guests on these sites are paired in equilibrium, so the one with equilibrium vacancies counts from the pair, and equals the migration barrier. Clusters aren't allowed for. A guest that prefers another sort of site has to pay that difference too. A removed host atom goes to a reservoir at either of two limits. Each is where the host meets that pure element (face-centred cubic Al; hexagonal close-packed Sc) or, if that comes first, where the other element's vacancies cost nothing. Each method has its own limits, which are named as in r²SCAN. These are outer bounds, which ignore antisites, the host's other compounds and any that the guest would form. A relaxation volume is by how much the defect would swell a free crystal, and directions are on the conventional cell's three axes.", "known_errors": "Against measurements, the main method's activation energies with equilibrium vacancies, taken at a pure element's chemical potential or midway between the two and not at these records' narrower limits, were 51% off on average (2.25 eV, and at worst 101% too high, for Mo in MoSi₂) for 10 cases in TiC, ZrC, NbC, NiAl, MoSi₂, TiSi₂, CoSi₂ and TiN, and 9 were too high. That misses our mark for the values. The other functionals erred alike. The cell's size and the search's limits explain a part. The rest, which wasn't tested, is probably that real samples are off stoichiometry, and diffuse by clusters of defects or along boundaries. So diffusion in a real film may be many decades faster. The barrier wasn't checked apart from the other terms. In tests, a final mesh 1.6 times as dense moved 9 barriers by 0.01 eV on average (0.4% of their size, and 0.03 eV at most), and 21 vacancies' formation energies by 0.03 eV on average (1.4% of their size, and 0.13 eV at most). Cells of twice the size moved 14 barriers by 0.09 eV on average (3.0% of their size, and 0.39 eV at most), and 12 vacancies' formation energies by 0.07 eV on average (2.3% of their size, and 0.29 eV at most). VASP in our DFT code's place moved 7 barriers by 0.01 eV on average (0.3% of their size, and 0.02 eV at most), and 4 vacancies' formation energies by 0.01 eV on average (0.3% of their size, and 0.02 eV at most). The search can miss a lower path or form. Of 53 routes that a test searched again, twice as hard and with other potentials, 4 ended with a saddle or a resting form over 0.1 eV lower, and 2 with one that much higher, by up to 23% of the barrier. Binding energies are less sure in proportion. The denser mesh moved 7 of them by 0.03 eV on average (9% of their size, and 0.06 eV at most), and the larger cells moved 10 by 0.04 eV (10%, and 0.14 eV at most).", "host": {"name": "Al₃Sc", "structure": "Cu₃Au type", "space_group": "Pm-3m (221)", "r²SCAN lattice constants, Å": [4.087, 4.087, 4.087], "r²SCAN bulk modulus, GPa": 94, "supercell": "108 sites, at least 12.26 Å from their images", "formation energy, eV per atom": {"r²SCAN": -0.49, "PBEsol": -0.47, "RPBE": -0.44, "optB86b-vdW": -0.48}, "r²SCAN mean Bader charges, e": {"Al": -0.42, "Sc": 1.25}, "r²SCAN chemical potentials, in eV from the pure elements'": {"Al-rich": {"Al": 0.0, "Sc": -1.96}, "Sc-rich": {"Al": -0.65, "Sc": 0.0}}}, "values": {"migration barrier, eV": {"r²SCAN": 1.55, "PBEsol": 1.43, "RPBE": 1.46, "optB86b-vdW": 1.42}, "vacancy's formation energy, eV": {"against pure Al": {"r²SCAN": 1.51, "PBEsol": 1.57, "RPBE": 1.35, "optB86b-vdW": 1.45}, "Al-rich": {"r²SCAN": 1.51, "PBEsol": 1.57, "RPBE": 1.35, "optB86b-vdW": 1.45}, "Sc-rich": {"r²SCAN": 0.86, "PBEsol": 0.94, "RPBE": 0.76, "optB86b-vdW": 0.81}}, "activation energy with equilibrium vacancies, eV": {"Al-rich": {"r²SCAN": 2.96, "PBEsol": 2.91, "RPBE": 2.71, "optB86b-vdW": 2.79}, "Sc-rich": {"r²SCAN": 2.31, "PBEsol": 2.28, "RPBE": 2.13, "optB86b-vdW": 2.15}}, "binding energy of the lowest pair, eV": {"r²SCAN": 0.1, "PBEsol": 0.1, "RPBE": 0.1, "optB86b-vdW": 0.08}, "activation energy at a fixed concentration of vacancies, eV": {"r²SCAN": 1.45, "PBEsol": 1.33, "RPBE": 1.37, "optB86b-vdW": 1.34}, "r²SCAN binding energy of a pair 5.01 Å apart, partly with the quicker settings, eV": -0.1, "the path's highest hop that moves the guest": {"in which": "the guest moves 2.75 Å", "its top over the lowest pair, eV": {"r²SCAN": 1.55, "PBEsol": 1.43, "RPBE": 1.46, "optB86b-vdW": 1.42}}, "directions": "That barrier is for travel in all three dimensions.", "agreement": "r²SCAN, PBEsol, RPBE and optB86b-vdW put the migration barrier from 1.42 to 1.55 eV, a spread of 8% of r²SCAN's value."}, "rates": {"about": "Each is log₁₀ of a rate in s⁻¹, as ν exp(−E/kT) with that functional's energy. ν is 2 THz, the frequency in a sine-shaped well of the limiting hop's r²SCAN height, length and mass. That leaves out the entropy and the number of equivalent hops, which can add two or more decades, and an error of 0.1 eV is 0.75 decades at 400 °C.", "one pair's passages over the highest saddle": {"100 °C": {"r²SCAN": -8.7, "PBEsol": -7.0, "RPBE": -7.4, "optB86b-vdW": -6.9}, "400 °C": {"r²SCAN": 0.7, "PBEsol": 1.6, "RPBE": 1.4, "optB86b-vdW": 1.6}, "800 °C": {"r²SCAN": 5.0, "PBEsol": 5.6, "RPBE": 5.4, "optB86b-vdW": 5.6}}}, "the lowest form, in r²SCAN": {"form": "The guest is on a site of Al, 0.01 Å from its centre. Empty site: Al (4.1 Å from the guest).", "guest's nearest atoms' distances, Å": {"Al": [2.81, 2.81, 2.82, 2.82, 2.82, 2.82, 2.83, 2.83], "Sc": [2.92, 2.92, 2.96, 2.96]}, "guest's Bader charge, e": -0.72, "guest's Bader volume, Å³": 22.7, "guest's moment, μB": 0.0, "relaxation volume, Å³": 6.1, "atoms around the guest (x y z from it, Å)": "Al 1.98 0.00 -1.99; Al 1.98 0.00 1.99; Al -0.01 -1.98 -2.01; Al -0.01 1.98 -2.01; Al -0.01 -1.98 2.01; Al -0.01 1.98 2.01; Al -1.99 0.00 -2.01; Al -1.99 0.00 2.01; Sc 2.06 -2.07 0.00; Sc 2.06 2.07 0.00; Sc -2.10 -2.08 0.00; Sc -2.10 2.08 0.00"}, "the highest saddle, in r²SCAN": {"on a hop in which": "the guest moves 2.75 Å", "guest's nearest atoms' distances, Å": {"Al": [2.62, 2.62, 3.01, 3.01, 3.13, 3.13], "Sc": [2.75, 2.76]}, "guest's Bader charge, e": -0.91, "guest's Bader volume, Å³": 28.5, "guest's moment, μB": 0.51, "relaxation volume, Å³": 1.5, "atoms around the guest (x y z from it, Å)": "Al -0.95 -2.25 -0.95; Al -0.95 2.25 -0.95; Sc 1.13 -2.24 1.13; Sc 1.13 2.25 1.13; Al -2.87 0.00 -0.89; Al -0.89 0.00 -2.87; Al 1.00 0.00 2.96; Al 2.96 0.00 1.00"}, "path": {"about": "Energies here are r²SCAN's with the quicker settings, over form A, which is the lowest with the final ones. These hops can be repeated without end, and each round advances the guest by 2.36 Å along [1 -1 1] on average.", "forms": {"A": {"energy, eV": 0.0, "form": "The guest is on a site of Al, 0.01 Å from its centre. Empty site: Al (4.1 Å from the guest)."}, "B": {"energy, eV": 0.63, "form": "The guest is on a site of Al, 0.08 Å from its centre. Empty site: Al (2.8 Å from the guest)."}, "C": {"energy, eV": 0.2, "form": "The guest is on a site of Al, 0.01 Å from its centre. Empty site: Al (5.0 Å from the guest)."}}, "hops": [{"from": "A", "to": "B", "in which": "an atom of Al moves 2.82 Å", "top, eV": 1.31}, {"from": "B", "to": "B", "in which": "the guest moves 2.75 Å"}, {"from": "B", "to": "A", "in which": "an atom of Al moves 2.82 Å", "top, eV": 1.31}, {"from": "A", "to": "C", "in which": "an atom of Al moves 2.85 Å", "top, eV": 1.13}, {"from": "C", "to": "C", "in which": "an atom of Al moves 2.86 Å", "top, eV": 1.32}, {"from": "C", "to": "A", "in which": "an atom of Al moves 2.85 Å", "top, eV": 1.13}]}, "run_times": ["r²SCAN relaxation of the perfect supercell, in our DFT code (108 atoms): 33 s on 16 vCPUs (AMD EPYC).", "r²SCAN single points at the full cutoff, on the fine mesh with a search for lower electronic states, and on the coarse mesh, in our DFT code, 5 runs (107 to 108 atoms): 407 to 643 s each on 16 vCPUs (AMD EPYC).", "single points in PBEsol, RPBE, optB86b-vdW, in our DFT code, 4 runs (107 to 108 atoms): 71 to 757 s each on 8 vCPUs (AMD EPYC).", "relaxations of a reference crystal or molecule in each functional, in our DFT code, 8 runs (1 to 4 atoms): 5 to 13 s each on 8 vCPUs (AMD EPYC).", "a search for forms and paths with the learned potential PET-OMat-S 1.0, which only proposes structures (107 atoms): 497 s on 8 vCPUs (Intel Xeon).", "a stretch of the search for the lowest path, which is many r²SCAN relaxations and elastic bands, in our DFT code, 2 runs (107 atoms): 1,409 to 2,848 s each on 16 vCPUs (AMD EPYC, Intel Xeon).", "a search for single sites' forms with the learned potential PET-OMat-S 1.0, which only proposes structures, 2 runs (107 to 108 atoms): 55 to 114 s each on 4 vCPUs (AMD EPYC, Intel Xeon).", "r²SCAN relaxations of one site, in our DFT code, 2 runs (107 to 108 atoms): 89 to 164 s each on 8 vCPUs (AMD EPYC)."]}